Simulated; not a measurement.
{"formula": "CuMg2GaSe4", "space_group": "I-42m", "property": "point defect", "of": {"defect": "Zn on Ga's site"}, "method": {"name": "r²SCAN supercell at one k-point, searched from several starting structures in PBEsol, corrected for its size, and set against HSE06's band edges", "program": "VASP 6.6.1, with our DFT code for the band edges and the permittivity, and pydefect 0.10.1 for the correction", "known_error": "Twenty-four acceptors' levels were 0.26 eV from measured ones on average, and mostly too deep, and localised holes were up to 0.8 eV too deep; formation energies were 0.5 eV off for Schottky and Frenkel pairs, nearly all in halides, and a like calculation of neutral oxygen vacancies was 0.8 eV off."}, "notes": ["Charges from +1 to −1 were calculated, in a supercell of 48 atoms whose images lie 10.8 Å apart. There, at one mean-value k-point, away from Γ, VASP relaxed nine defect structures with PBEsol, and then, with r²SCAN, the best at each charge that the defect held. A relaxation stops, often at its first step in the second functional, once it is predicted to gain under 4 meV more in the first or 8 meV in the second, and that gain is counted. One that runs out of steps may have up to 50 meV left. The size correction (after Kumagai and Oba) uses a static permittivity of 8.4 to 8.6 by axis.", "Only the nearest neighbours are listed, so longer bonds may be left out.", "The remaining notes are on the crystal's structure and ground state.", "r²SCAN puts Cu's and Ag's filled d levels too high, so such a compound's gap is typically 0.6 to 1.1 eV too narrow, and can close."], "caution": "Some of these results are doubtful; see the notes after them.", "values": {"host_band_gap_eV": 2.21, "stable_charges": [0, -1], "further_charges_may_be_stable": true, "transition_levels": [{"charges": "0/-1", "above_valence_band_eV": 0.53, "below_conduction_band_eV": 1.68, "kind": "hole localised at the defect"}], "formation_energy_with_fermi_level_at_valence_band_top_eV": {"0": 0.82, "-1": 1.35}, "formation_energy_with_fermi_level_in_mid_gap_eV": 0.25, "growth_for_these_energies": {"favours_the_defect": "most", "chemical_potentials_from_elements_at_0_K_eV": {"Zn": -1.22, "Ga": -1.34}, "in_equilibrium_with": ["the phases into which the crystal would decompose, in its place", "solid CuGaSe₂ from the Materials Project", "solid ZnSe from the Materials Project", "solid Cu₂GaSe₃ from OQMD"]}, "unpaired_electrons": {"0": 1, "-1": 0}, "capture_of_a_carrier": {"charge_before": 0, "captures": "electron", "zero_phonon_line_eV": 1.68, "relaxation_energy_eV": 0.12, "mean_phonon_energy_meV": null, "huang_rhys_factor": null, "classical_barrier_to_nonradiative_capture_eV": null, "emission_peak_if_radiative_eV": 1.56, "emission_width_at_300_K_eV": 0.19}}, "structure": {"cell": {"a": 5.779, "c": 11.509}, "sites": [["Cu", "2a", 0, 0, 0], ["Mg", "4d", 0, 0.5, 0.25], ["Ga", "2b", 0, 0, 0.5], ["Se", "8i", 0.2481, 0.2481, 0.3837]], "relaxed_in": "r²SCAN", "starting_structure": "a calculated one, made by putting other elements into a structure from the Materials Project or the Crystallography Open Database and relaxing it with the learned potential PET-OMat"}, "ground_state": {"method": "r²SCAN", "program": "our DFT code", "energy_above_hull_meV_per_atom": 30, "magnetic_order": "none"}, "notes_on_the_results": {"notes": ["Aligned by the mean electrostatic potential, HSE06's valence-band top lies 0.66 eV below r²SCAN's, and its conduction-band bottom 0.13 eV above r²SCAN's, whose gap is 1.43 eV with the supercell's settings. Unless it is said below, a deep level stays put while those edges move, so its depth changes by that edge's shift.", "At the level (0/−1) the hole is localised on and around one Cu (one with 4 Se neighbours). Its energy is taken from the orbital that it empties, in the distorted cell with that orbital filled, since r²SCAN would spread it out, and moves with the valence-band top from r²SCAN to HSE06. It isn't known whether the defect can turn positive, since no starting structure put a second hole into the first one's distortion.", "At a charge of −1, it has 4 Se at 2.44 Å, where Ga had 4 Se at 2.43 Å. At a charge of 0 the defect has the localised hole. 31% of its orbital is on one Cu, with 31% on another Cu and 14% in all on two Se, up to 7.0 Å away. The first Cu's 4 bonds to Se, of 2.43 to 2.47 Å, change by between −0.01 and +0.02 Å. Farther out, one Zn at 4.06 Å moves most, by 0.07 Å.", "These energies put the crystal 30 meV per atom above its competing phases of other formulas, so it is taken as level with them, which narrows the chemical potentials' range or fixes them.", "At a charge of 0 the defect can capture an electron from the conduction-band bottom, which frees 1.68 eV. The atoms then move, by 1.1 amu^½ Å in mass-weighted distance, and give 0.12 eV to phonons, so the emission peaks at 1.56 eV. Of that relaxation, 0.07 eV is the correction for the cell's size, mostly for the ions' polarisation beyond it. The motion and its forces are only those within the cell. They relax too little within the cell for the phonons' energy to be told from noise, but by a classical estimate the band is 0.19 eV wide at half its height at 300 K. As it came, that energy is 29 meV, for a Huang–Rhys factor of 4.1, which is only for information. The two states' parabolas cross 5.1 eV up, which is the classical barrier to capture without light. Any error in HSE06's gap passes into these energies. With so little relaxation the barrier can't be told from noise either. In our tests in GaN, this method's emission peaks were 0.15 to 0.9 eV too low.", "With the Fermi level less than 0.86 eV below the conduction-band bottom its energy is below zero, so it would form until it had pushed the Fermi level back."]}, "run_times": {"this_property": ["Our DFT code, r²SCAN single point (8 atoms, 75 k-points): 12 s on 4 vCPUs (Intel Xeon Platinum 8488C).", "Our DFT code, HSE06 single point with band energies (8 atoms, 75 k-points, bands at 2 k-points): 62 s on 16 vCPUs (AMD EPYC).", "Our DFT code, r²SCAN single point with band energies (8 atoms, 5×5×5 k-mesh, bands at 4 k-points): 7 s on 4 vCPUs (Intel Xeon 6975P-C).", "Our DFT code, r²SCAN DFPT Γ-point phonons, permittivity and Born charges with their ground state (8 atoms, 147 k-points, further k-points of its own for the field's response): 2.2 min on 4 vCPUs (Intel Xeon 6975P-C).", "pydefect, finite-size charge corrections, 13 runs: 2 to 3 s each on 4 vCPUs, summing to 28 s.", "Its runs, timed or not, include those on the perfect crystal, and any on an element, but not those behind its hull of competing phases."]}}